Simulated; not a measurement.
{"formula": "Ce2Ni3BeSi4", "space_group": "P-4m2", "property": "band gap", "method": {"name": "HSE06, without phonons or spin–orbit coupling", "program": "dft", "known_error": "In our tests HSE06 closed several narrow gaps, of up to 0.3 eV, and an optical one of 0.75 eV. A zero can also be false where the real crystal has a lower symmetry."}, "notes": ["The remaining notes are on the crystal's structure and ground state.", "r²SCAN leaves the 4f electron of trivalent Ce at the Fermi level, which can make an insulator a metal. A partly filled 4f shell has several states in r²SCAN, and a calculation can end in one that is up to 0.1 eV per atom above the lowest."], "structure": {"cell": {"a": 3.984, "c": 9.482}, "sites": [["Ce", "2g", 0, 0.5, 0.2483], ["Ni", "1a", 0, 0, 0], ["Ni", "2g", 0, 0.5, 0.6238], ["Be", "1b", 0.5, 0.5, 0], ["Si", "1c", 0.5, 0.5, 0.5], ["Si", "1d", 0, 0, 0.5], ["Si", "2g", 0, 0.5, 0.8704]], "relaxed_in": "r²SCAN", "starting_structure": "a calculated one from the Alexandria database"}, "values": {"band_gap_eV": 0.0}, "ground_state": {"method": "r²SCAN", "program": "dft", "energy_above_hull_meV_per_atom": 11, "band_gap_eV": 0.0, "magnetic_order": "none"}, "run_times": {"this_property": ["HSE06 single point with band energies (10 atoms, 147 k-points, bands at 13 k-points): 2.9 min on 16 vCPUs (Intel Xeon)."]}}